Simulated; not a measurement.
{"material": "amorphous Zr₀.₇Nb₀.₃O₁.₃₁N₀.₅₆ on GaN", "family": "amorphous insulators on GaN and silicon carbide", "design": {"channel": "GaN", "host": "Zr", "guest": "Nb", "share": 0.3, "nitrogen": 0.3}, "what": "one cell of amorphous Zr₀.₇Nb₀.₃O₁.₃₁N₀.₅₆", "formula": "Nb11Zr26N21O48", "method": "Quenched from the melt with the learned potential PET-MAD, which also gave the vibrations, and relaxed with its cell in r²SCAN (our DFT code). The gap with vibrations is from one snapshot, so its difference from the gap at rest is noisy. A gap is at Γ. It passes over one filled level for every 20 anions, and up to as many empty ones that are spread over fewer than ten atoms. The optical permittivity is from r²SCAN in VASP.", "check_against_measurements": {"summary": "Barriers for holes were compared with 18 photoemission values from three groups, mostly of simple oxides on GaN. A change of insulator within one group's values was 0.63 eV off, against 1.03 eV for predicting no change, but among the metal oxides alone it was hardly better than predicting no change. Barriers for electrons failed the same check (1.6 eV off, no better than no change), and oxynitrides, the interface's own dipole and the other properties are unchecked.", "properties": {"barrier for holes": {"bar": "missed, with an error in a change of 0.63 eV, where 0.5 was allowed and predicting no change gives 1.03", "least_change_taken_as_resolved": "0.65 eV"}}, "failed": {"barrier for electrons": "an error in a change of 1.63 eV, against a bar of 0.50 and 1.60 for predicting no change"}}, "known_limit": "Against 12 measured cases on GaN and SiC, ten of this method's conduction edges were within about 0.8 eV, as often high as low. MgO's was about 3 eV too low, and that of an oxide of Al and Ti 1.5 eV too high. So a change in the barrier for electrons between insulators was no better than predicting none.", "caveats": ["By our own rule, a cell is partly crystallised if its cations' strongest Bragg peak is over half a perfect crystal's. Glassy ones have 0.15 to 0.4 of it, and some lie between.", "The hybrid's gaps of these glasses can miss those of real films by about 2 eV either way. Silica's is 9.9 eV against a measured 8.9 (Afanas'ev and Stesmans, 2000), and MgO's barriers on GaN are 2.3 eV for holes and 0.1 for electrons, against a measured 1.2 and 2.8 (Supardan and colleagues, 2019)."], "quench_ps": 14.1, "partly_crystallised": false, "density_g_cm3": 5.381, "optical_permittivity_zz": 5.949, "gap_ev": {"r2scan": 2.634, "hse06": 3.46, "dielectric_dependent_pbe0": 3.58, "dielectric_dependent_pbe0_with_vibrations": 3.39}, "cations": {"Nb": {"anions_around": 5.636, "median_bond_angstrom": 2.058}, "Zr": {"anions_around": 6.385, "median_bond_angstrom": 2.155}}, "largest_force_left_ev_angstrom": 0.05, "structure_from_learned_potential": {"lattice_angstrom": [[11.132, 0.0, 0.0], [0.0, 11.132, 0.0], [0.0, 0.0, 11.132]], "sites_fractional": [["O", 0.4393, 0.2866, 0.1574], ["Nb", 0.9742, 0.8122, 0.6985], ["Zr", 0.9998, 0.0615, 0.4163], ["Zr", 0.5273, 0.4923, 0.7714], ["Nb", 0.9723, 0.8849, 0.9676], ["Nb", 0.4027, 0.6009, 0.5235], ["O", 0.4142, 0.0935, 0.2894], ["O", 0.2217, 0.299, 0.2848], ["O", 0.7693, 0.1055, 0.9287], ["N", 0.28, 0.1992, 0.5608], ["O", 0.6383, 0.7649, 0.6188], ["O", 0.165, 0.5883, 0.8294], ["O", 0.5891, 0.8788, 0.2854], ["Zr", 0.2745, 0.1548, 0.1959], ["N", 0.969, 0.982, 0.1402], ["Zr", 0.6476, 0.9845, 0.9921], ["Nb", 0.3807, 0.0431, 0.9297], ["Zr", 0.4291, 0.0967, 0.4947], ["Nb", 0.9227, 0.3207, 0.6726], ["Zr", 0.8611, 0.7855, 0.4011], ["O", 0.9054, 0.9637, 0.666], ["O", 0.8011, 0.8688, 0.002], ["O", 0.4699, 0.2896, 0.4627], ["N", 0.8473, 0.3279, 0.8125], ["N", 0.8993, 0.7624, 0.8362], ["Nb", 0.2033, 0.5602, 0.0107], ["Zr", 0.2294, 0.8327, 0.4792], ["N", 0.0481, 0.2459, 0.0982], ["O", 0.9985, 0.0607, 0.9336], ["Zr", 0.2495, 0.746, 0.7797], ["N", 0.0499, 0.7743, 0.0796], ["O", 0.138, 0.9714, 0.565], ["O", 0.8976, 0.1674, 0.2941], ["O", 0.2986, 0.1908, 0.0114], ["O", 0.6159, 0.5033, 0.2238], ["Zr", 0.7443, 0.6955, 0.9215], ["N", 0.8328, 0.5712, 0.0344], ["Zr", 0.1249, 0.1973, 0.9232], ["Zr", 0.0606, 0.58, 0.5105], ["N", 0.272, 0.4914, 0.5924], ["O", 0.4426, 0.6493, 0.8257], ["O", 0.8047, 0.7451, 0.2321], ["N", 0.3755, 0.4809, 0.3621], ["Zr", 0.9491, 0.6391, 0.1695], ["Zr", 0.3944, 0.36, 0.9914], ["O", 0.0888, 0.4204, 0.4197], ["N", 0.235, 0.0842, 0.8132], ["O", 0.2684, 0.7215, 0.9779], ["N", 0.5488, 0.5249, 0.5815], ["Zr", 0.4167, 0.906, 0.2469], ["O", 0.4362, 0.0111, 0.6464], ["O", 0.0237, 0.4719, 0.6561], ["O", 0.1471, 0.0654, 0.3065], ["N", 0.1224, 0.5398, 0.1664], ["O", 0.6205, 0.6959, 0.0622], ["O", 0.6014, 0.3214, 0.7228], ["O", 0.4573, 0.6909, 0.3814], ["Zr", 0.1905, 0.4276, 0.7484], ["O", 0.2143, 0.6513, 0.4263], ["Zr", 0.0581, 0.3713, 0.2329], ["Zr", 0.4559, 0.7547, 0.9855], ["O", 0.6726, 0.2877, 0.3498], ["O", 0.1948, 0.3913, 0.9455], ["O", 0.6955, 0.5901, 0.776], ["Zr", 0.6143, 0.7037, 0.2553], ["N", 0.8212, 0.9767, 0.4336], ["O", 0.3748, 0.8782, 0.8421], ["N", 0.3517, 0.5192, 0.0778], ["O", 0.6553, 0.9903, 0.7134], ["O", 0.71, 0.6627, 0.42], ["O", 0.0211, 0.1778, 0.5481], ["Nb", 0.7578, 0.448, 0.1299], ["Zr", 0.6867, 0.2626, 0.8855], ["Zr", 0.8887, 0.1463, 0.082], ["Zr", 0.5121, 0.8626, 0.707], ["O", 0.3695, 0.933, 0.4326], ["N", 0.4654, 0.9411, 0.0558], ["O", 0.0373, 0.8717, 0.3725], ["O", 0.6022, 0.8303, 0.8782], ["N", 0.5233, 0.1226, 0.9048], ["N", 0.7606, 0.2982, 0.063], ["O", 0.2358, 0.9879, 0.1119], ["O", 0.7866, 0.4461, 0.5742], ["N", 0.7913, 0.2059, 0.6017], ["Zr", 0.2664, 0.3595, 0.4602], ["Nb", 0.7606, 0.0398, 0.5987], ["Nb", 0.7243, 0.6225, 0.5911], ["Zr", 0.6509, 0.3209, 0.5484], ["N", 0.0872, 0.2645, 0.752], ["O", 0.7108, 0.0618, 0.1541], ["O", 0.6163, 0.0962, 0.4854], ["O", 0.4334, 0.7272, 0.1707], ["N", 0.8904, 0.7005, 0.5771], ["O", 0.1223, 0.7305, 0.6264], ["Zr", 0.7248, 0.1079, 0.3242], ["Nb", 0.1043, 0.9096, 0.1994], ["N", 0.3586, 0.7528, 0.6149], ["O", 0.252, 0.8109, 0.2804], ["Nb", 0.1671, 0.1219, 0.6582], ["O", 0.3717, 0.399, 0.807], ["Zr", 0.3084, 0.6216, 0.2609], ["Zr", 0.5106, 0.3673, 0.2952], ["O", 0.1028, 0.8574, 0.8241], ["O", 0.5679, 0.4075, 0.9431], ["O", 0.8904, 0.4552, 0.2367], ["O", 0.9773, 0.6447, 0.3575]]}, "structure_after_r2scan": {"lattice_angstrom": [[11.02, 0.095, -0.218], [0.095, 11.125, -0.201], [-0.218, -0.201, 11.224]], "sites_fractional": [["O", 0.4913, 0.2969, 0.1389], ["Nb", 0.9746, 0.8091, 0.7014], ["Zr", 0.989, 0.0554, 0.4232], ["Zr", 0.5305, 0.4905, 0.7712], ["Nb", 0.9742, 0.8829, 0.9675], ["Nb", 0.4094, 0.6036, 0.5212], ["O", 0.3944, 0.1054, 0.2878], ["O", 0.2366, 0.3147, 0.2773], ["O", 0.7728, 0.1039, 0.9296], ["N", 0.2771, 0.2151, 0.5708], ["O", 0.6366, 0.7628, 0.628], ["O", 0.1687, 0.5826, 0.8263], ["O", 0.5884, 0.8957, 0.2838], ["Zr", 0.2287, 0.1537, 0.1987], ["N", 0.9697, 0.9774, 0.1375], ["Zr", 0.6467, 0.9886, 0.9876], ["Nb", 0.378, 0.0488, 0.9358], ["Zr", 0.4213, 0.1032, 0.4933], ["Nb", 0.923, 0.3206, 0.6712], ["Zr", 0.8613, 0.775, 0.4066], ["O", 0.9071, 0.9604, 0.6645], ["O", 0.8009, 0.8684, 0.0016], ["O", 0.4665, 0.29, 0.4616], ["N", 0.8548, 0.3304, 0.8129], ["N", 0.895, 0.7646, 0.8329], ["Nb", 0.2035, 0.5612, 0.0088], ["Zr", 0.2337, 0.8345, 0.4792], ["N", 0.0572, 0.2382, 0.1171], ["O", 0.0013, 0.0609, 0.9414], ["Zr", 0.2551, 0.7373, 0.7769], ["N", 0.0503, 0.769, 0.0775], ["O", 0.1405, 0.9762, 0.5613], ["O", 0.8817, 0.1466, 0.2975], ["O", 0.2978, 0.1907, 0.0274], ["O", 0.6239, 0.5076, 0.2293], ["Zr", 0.7432, 0.702, 0.916], ["N", 0.8342, 0.5727, 0.019], ["Zr", 0.1198, 0.2009, 0.9238], ["Zr", 0.066, 0.5792, 0.512], ["N", 0.2808, 0.498, 0.5932], ["O", 0.4354, 0.6446, 0.8229], ["O", 0.8, 0.742, 0.2342], ["N", 0.385, 0.4863, 0.3649], ["Zr", 0.9404, 0.6356, 0.1639], ["Zr", 0.3992, 0.3564, 0.9954], ["O", 0.0924, 0.4177, 0.417], ["N", 0.231, 0.0889, 0.8205], ["O", 0.2701, 0.72, 0.9751], ["N", 0.5554, 0.5203, 0.5798], ["Zr", 0.4049, 0.9191, 0.2425], ["O", 0.4242, 0.0182, 0.6441], ["O", 0.032, 0.466, 0.6478], ["O", 0.1335, 0.0637, 0.317], ["N", 0.1239, 0.5457, 0.1628], ["O", 0.6191, 0.6863, 0.0589], ["O", 0.5991, 0.3201, 0.7223], ["O", 0.4617, 0.6944, 0.3806], ["Zr", 0.2008, 0.421, 0.7427], ["O", 0.2184, 0.6522, 0.4263], ["Zr", 0.0569, 0.3889, 0.2352], ["Zr", 0.4554, 0.7571, 0.9862], ["O", 0.6693, 0.2711, 0.3585], ["O", 0.1973, 0.3898, 0.9431], ["O", 0.697, 0.5874, 0.7721], ["Zr", 0.6105, 0.7104, 0.2565], ["N", 0.8129, 0.967, 0.437], ["O", 0.3711, 0.8788, 0.8392], ["N", 0.3542, 0.5194, 0.0803], ["O", 0.6539, 0.9901, 0.7168], ["O", 0.7054, 0.6687, 0.4239], ["O", 0.0154, 0.1767, 0.5564], ["Nb", 0.7327, 0.4594, 0.0933], ["Zr", 0.6988, 0.2612, 0.8797], ["Zr", 0.8864, 0.1441, 0.0932], ["Zr", 0.5046, 0.8721, 0.7072], ["O", 0.3694, 0.9375, 0.4276], ["N", 0.4675, 0.9435, 0.0525], ["O", 0.0325, 0.8664, 0.3706], ["O", 0.5976, 0.8292, 0.8782], ["N", 0.5179, 0.1272, 0.9058], ["N", 0.7734, 0.3029, 0.0564], ["O", 0.2368, 0.9735, 0.1274], ["O", 0.7893, 0.4386, 0.5773], ["N", 0.789, 0.1988, 0.6108], ["Zr", 0.2779, 0.3635, 0.4566], ["Nb", 0.755, 0.0352, 0.6011], ["Nb", 0.7224, 0.6221, 0.5938], ["Zr", 0.6505, 0.3164, 0.5499], ["N", 0.0904, 0.2662, 0.7529], ["O", 0.7093, 0.0626, 0.1461], ["O", 0.6081, 0.0886, 0.4902], ["O", 0.4333, 0.7363, 0.1705], ["N", 0.8935, 0.6918, 0.5781], ["O", 0.1262, 0.7331, 0.6255], ["Zr", 0.7075, 0.083, 0.3229], ["Nb", 0.0995, 0.8962, 0.204], ["N", 0.3636, 0.7588, 0.6112], ["O", 0.2517, 0.8082, 0.2842], ["Nb", 0.1711, 0.1265, 0.6586], ["O", 0.3813, 0.3934, 0.8144], ["Zr", 0.3147, 0.623, 0.2614], ["Zr", 0.5233, 0.3686, 0.2938], ["O", 0.1034, 0.8519, 0.8287], ["O", 0.5903, 0.4233, 0.947], ["O", 0.8842, 0.4628, 0.2122], ["O", 0.9782, 0.6362, 0.3578]]}, "run_times": ["r²SCAN and HSE06 on the channel's crystal in our DFT code (4 atoms): 11 s on 16 vCPUs (Intel Xeon).", "melt, quench and vibrations of the glass with PET-MAD, 6 runs (106 atoms): 2,060 to 2,138 s each on 4 vCPUs (AMD EPYC).", "r²SCAN relaxation of the glass in our DFT code, 6 runs (106 atoms): 208 to 1,317 s each on 16 vCPUs (AMD EPYC, Intel Xeon).", "levels of the glass in our DFT code, once with HSE06 and twice with dielectric-dependent PBE0, 6 runs (106 atoms): 224 to 548 s each on 16 vCPUs (AMD EPYC, Intel Xeon).", "melt and quench of the insulator on the channel with PET-MAD, 10 runs (282 atoms): 804 to 4,902 s each on 16 vCPUs (AMD EPYC, Intel Xeon).", "r²SCAN relaxation of the stack in our DFT code, 10 runs (372 atoms): 302 to 937 s each on 16 vCPUs (AMD EPYC, Intel Xeon)."]}